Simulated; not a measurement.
{"formula": "Sr2GaSi2", "space_group": "C2/m", "property": "plasma frequency and Fermi velocity", "method": {"name": "r²SCAN", "program": "The DFT code and BoltzTraP2 26.3.1", "known_error": "In our tests on 28 metals, its plasma frequencies missed the measured ones by 13% in the median and were mostly too high, most of all in the magnets Fe and FeSn, at 1.7 and 2.6 times the measured."}, "notes": ["BoltzTraP2 interpolated the bands from 1713 irreducible k-points. The sums over the Fermi surface are at 300 K, without spin–orbit coupling. The plasma frequency is Drude's, unscreened. All electrons are taken to have one mean free path λ, which isn't calculated. Correlations that make electrons heavier are left out."], "values": {"plasma_frequency_eV": 2.28, "rms_fermi_velocity_1e5_m_per_s": 3.79, "resistivity_times_mean_free_path_1e-16_ohm_m2": 38.7, "lowest_plasma_frequency_eV": 1.55, "highest_plasma_frequency_eV": 2.88, "resistivity_times_mean_free_path_along_best_axis_1e-16_ohm_m2": 25.2, "resistivity_times_mean_free_path_along_worst_axis_1e-16_ohm_m2": 70.9}, "structure": {"cell": {"a": 11.762, "b": 4.431, "c": 10.796, "beta": 114.38}, "sites": [["Sr", "4i", 0.1105, 0, 0.4085], ["Sr", "4i", 0.2811, 0, 0.8475], ["Ga", "4i", 0.4505, 0, 0.1889], ["Si", "4i", 0.0379, 0, 0.9159], ["Si", "4i", 0.4017, 0, 0.3913]], "relaxed_in": "r²SCAN", "starting_structure": "a calculated one from the Alexandria database"}, "ground_state": {"method": "r²SCAN", "program": "dft", "energy_above_hull_meV_per_atom": 70, "magnetic_order": "none"}, "notes_on_the_results": {"notes": ["The plasma frequency is 2.88 eV along b, 2.21 along a and 1.55 normal to the ab plane, with a root mean square of 2.28. On their own k-mesh, these sums have 0.36 states per eV and atom at the Fermi level.", "The resistivity times λ is 25.2 × 10⁻¹⁶ Ω m² along b, 42.1 at 2° from a and 70.9 at 2° from the normal to the ab plane, with a harmonic mean of 38.7."]}, "run_times": {"this_property": ["r²SCAN single point with band energies, 7 runs (10 atoms, 200 k-points): from 11 s (bands at 82 k-points) to 27 s (bands at 1,713 k-points) on 16 vCPUs (AMD EPYC), summing to 2.2 min.", "BoltzTraP2, band interpolation and Boltzmann transport, 4 runs (10 atoms, 5 bands): from 2 s (82 irreducible k-points) to 15 s (1,713 irreducible k-points) on 4 vCPUs (AMD EPYC), summing to 24 s.", "Together these used 37 vCPU-minutes."]}}